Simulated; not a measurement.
{"film": "NiAl", "face": "NiAl(110)", "precursor": "Ni(dmap)2", "co_reactants": ["Al(CH3CH(CH2)CH3)3"], "abbreviations": {"CH3CH(CH2)CH3": "isobutyl, C4H9", "Hdmap": "1-dimethylamino-2-propanol, C5H13NO", "dmap": "1-dimethylamino-2-propoxide, C5H12NO"}, "about": "A calculated cycle of thermal atomic layer deposition (ALD), in growth on one face of the film itself, so it says nothing of nucleation on another material. Its values are calculated, and use a measurement only where they say so. The precursor and the process may never have been tried, and volatility wasn't calculated. * marks an adsorbed species, (g) a gas and (s) a solid. Formulas show which atoms are joined, and no multiple bonds.", "caveat": "In rev-vdW-DF2's tests of this slab with Cl, CO and an adatom, a finer k-mesh than the energies' moved an energy of adsorption by up to 0.02 eV (1.2%), a wider cell (where the site was the same) by 0.01 eV (1.1%), and more held layers by 0.04 eV (2.9%), where the percentages are of those energies' mean size.", "series": ["Thermal ALD on NiAl(110) with Al(CH3CH(CH2)CH3)3, in which the metal's precursor changes", "Thermal ALD on NiAl(110) from Ni(dmap)2, in which the co-reactant changes", "Thermal ALD from Ni(dmap)2 and Al(CH3CH(CH2)CH3)3, in which the film or its face changes"], "conditions": "Ni(dmap)2 at 10 Pa for 2 s, then Al(CH3CH(CH2)CH3)3 at 100 Pa for 10 s, each followed by 5 s in vacuum.", "method": {"slab": "The slab was cut from the crystal at rev-vdW-DF2's lattice (a = 2.881 Å), and is 6.2 Å thick, with its lowest 50% of atoms held and Al and Ni outermost. In rev-vdW-DF2 it had the lowest surface energy of 8 endings of 5 low-index faces that aren't polar, each in its smallest cell, at chemical potentials midway between those of the film's equilibria with its two neighbouring solids.", "dft": "Plane-wave PAW DFT in our DFT code. Each adsorbed fragment and each step was calculated alone on a slab about 11 to 14 Å wide. Learned potentials proposed poses and paths, and rev-vdW-DF2 gave the structures and the adsorbates' harmonic vibrations. r²SCAN+rVV10, optB88-vdW and RPBE are single points on those. optB88-vdW is close kin to rev-vdW-DF2, so their agreement shows little. RPBE has no dispersion, and can leave a molecule unbound on those structures, which acts as a false barrier to its landing, so its kinetics means little for bulky precursors.", "network": "The steps were listed by rule: the loss of each ligand, the scissions of small fragments, chosen transfers of H and of ligands, and the ways to volatile products. A step outside that list may be faster. A metal complex or silane that any of our cycles doses is taken only in the pose in which it lands, even where a step makes it on the face. Some have a form that is lower by 0.2 to about 2 eV, so such a step can be far too slow. A larger ligand breaks down only by the one or two routes that a rough search with the learned potential PET-MAD found easiest, and takes H in one order. That choice matters: for one Ru precursor, adding other cycles' carbon fragments cut the growth 7 to 600 times, and the precursor's own deposition thousands of times. The co-reactant by itself runs on all this cycle's steps, which depend on the precursor's ligands, so its own deposit, and whether growth counts as self-limited, can differ greatly between cycles on one face.", "rates": "Harmonic transition-state theory, on the adsorbates' own modes less a saddle's lowest, with those under 50 cm⁻¹ raised to that, and ideal gases with their full entropy. There's no tunnelling, and equivalent paths count once. Diffusion and a molecule's landing in its adsorbed state are assumed to have no barrier. An atom joins or leaves a solid, with no barrier, as a bare adatom. On a flat face a lone one usually lies well above the solid, so the last ligand may leave more easily at a real step or island. A metal atom can also do so with one of the face's O, as at a kink, and in a further run with one halogen. Either can give etching, which may or may not be real. Where DFT's layers of a compound film's own elements, or of Al or Zn, gather into islands, atoms also pass straight between those and the solids, which can speed etching as well as growth, though a step's values are a lone adatom's. Other atoms first have to leave theirs.", "simulation": "Our own mean-field rate equations, with 15 sites a nm² and nothing fitted to measurements, ran from the clean face for up to 100 cycles. Residues can go on building up for thousands, so even a growth that isn't marked as still changing may later fall, or stop. By-products never return, one with a metal, Si or B but no C or H leaves no faster than its vapour pressure in that functional allows (where it isn't also a reactant, and the calculated solids and 100 Pa of O2 can make it up; RPBE's is often many powers of ten above the others', and can give false etching), and the face keeps its structure. In a cycle, residues stay on top and block the face, and a solid that their chemical potentials favour is only noted. The precursor was also run by itself, on the steps that all its cycles on this face share, and once more with its metal's carbides, nitrides, oxides and phosphides free to grow and one atomic layer of the film within reach. Any carbon of its own can also become graphite, with no barrier, in a third such run, and in no other. In those three its own O, and its N except on a nitride, are crowded as its other fragments are. No other solid has a surface of its own, so the model can miss the growth of an oxide that ends a real window. The cycles ended sooner only where they repeated exactly, or were very slow to integrate. Any others are marked as still changing if their deposit varied by over 5% plus 0.005 atoms a nm² in the last 30, unless they swing. A swing's mean can depend on the time steps. The metal and each calculated compound of the film's two elements can grow, with no barrier to nucleation or to mixing, though a bare metal atom reaches a compound only through its pure solid, and one atomic layer of the earlier film can react in each cycle, or in the whole of a reactant's run by itself. Many windows rest on that depth. Bare foreign adatoms that are under 1e-20 a site name no solid, unless the face also holds islands of them, or bare carbon chains.", "crowding": "A fragment's binding weakens as in DFT's layers of it, or of one with the same two or more atoms other than H, and steeply beyond the densest, which a small cell can make too sharp for a large ligand. Any other, and NH3, is raised by the layer's spreading pressure times its van der Waals footprint, and if it's volatile by at most its binding. Any attraction in DFT's layers is left out, unless single atoms gather into islands. A gas with a calculated vapour pressure counts as volatile above 1e-4 Pa, a sharp switch that can itself start or stop the growth. Only this cycle's own layers lend their curves, so another cycle on this face may crowd the same fragment differently. A molecule that may lie on top of the layer takes almost no room, so one that evaporates slowly can pile up past a layer. A metal complex's saddle is raised as its reactants are, and any other by the mean of its two sides. There are no hydrogen bonds between unlike species, so NH3 and H2O are hindered too much. In 5678 of our rev-vdW-DF2 calculations of a fragment or a saddle in a layer of another, made after this rule was chosen, the mean rise was 0.52 eV, and 0.80 eV by this rule, whose mean error was 0.50 eV (77% of the rises' mean size). 40% of those layers were of O, CO, Cl or F, and 75% on pure metals. A full layer can jam, since a step's products need their whole size in it, which can give a false lack of growth. Growth can be very sensitive to those sizes: making one residue 7% smaller cut one cycle's a hundredfold, and giving fragments that differ only in H their own sizes, in place of one, moved some onsets by over 200 K, in several functionals alike. The model also assumes that H crowds only H, that bare metal atoms crowd only each other, that a co-reactant's own O, N, halogen, Si, B, Al or Zn species crowd only each other (but for O beside a halide or oxide precursor), and that all the rest crowd each other. In DFT's layers those groups do crowd each other. The assumption stands in for a real layer's defects and for reactions on top of it, so the groups' amounts can add up to more than a real face holds. One further run has a single group. Where a layer was calculated in two cells, and its lone fragment binds more strongly in the wider one than in the narrower, that gain is left out, as is any smaller repulsion."}, "checks_against_measurements": ["This model missed our pass mark against published processes (70% of each outcome right, and temperatures within 50 K, better than guessing their median and 75% in order). So did an earlier version, whose cases guided its changes. It ran at its own doses, on flat faces, and is fitted to no case, but wasn't built blind to any. Growth counted, self-limited or not, at any temperature that the paper tried, unless one foreign solid stayed favoured. The figures are rev-vdW-DF2's. Its new cases are too few for a pass. Of 6 processes that grew the metal, it grew it in 3, but all of those are just old cases with one more dose. In 6 that grew an oxide or a nitride, it grew no metal, but nothing else either. Many of the published ones are only upper bounds, and one is disputed. On the old cases, which are no test of the changes, it grew the metal in 19 of the 24 that did (RPBE in 4, and rev-vdW-DF2 in 2 if every adsorbate crowds every other), and wrongly in 3 of the 11 that didn't. It was off by 78 K (16%; +58 K) in 18 lowest reported temperatures of growth, against 47 K for guessing, and by 267 K (50%; +255 K) in 8 of decomposition, or 126 K (24%; +37 K) with graphite, against 86 K. Temperatures outside 50 to 650 °C count as those ends, and without graphite 9 of the 15 precursors didn't decompose below 650 °C. Most of the processes that grew the metal burn the ligands of Ru, Rh or Ir, and none confirms the model's growth from a chloride, or of a silicide or an aluminide.", "Against the tabulated enthalpies of 26 whole reactions of 12 precursors (halides, carbonyls and RuO₄), for each molecule of precursor, the mean absolute error was 1.57 eV (47% of the mean size) in rev-vdW-DF2, 1.59 (47%) in r²SCAN+rVV10, 1.94 (57%) in optB88-vdW and 1.76 (52%) in RPBE. Every one was too far uphill in every method, so the methods' spread doesn't show this error. VASP repeated three of them in all but RPBE, and was a further 0.05 to 0.36 eV uphill (2% to 13% of the error). In rev-vdW-DF2, 93 differences between them of over 0.3 eV (5.1 on average) were 15% off, and 95% had the right sign. So rev-vdW-DF2 missed our pass mark (0.5 eV and 15%). For 3 that burn two precursors' ligands, the mean absolute error was 5.53 eV (8.9% of the mean size) in rev-vdW-DF2, 4.46 (7.1%) in r²SCAN+rVV10, 5.67 (9.1%) in optB88-vdW and 4.88 (7.8%) in RPBE. So rev-vdW-DF2 missed our pass mark (the same).", "Against 15 barriers of small molecules on Ru, Rh, Ir and NiAl, derived from measurements (three are those of functionals that match molecular beams, one of them RPBE), the mean absolute error was 0.41 eV (46% of the mean size) in rev-vdW-DF2, 0.50 (55%) in r²SCAN+rVV10, 0.35 (39%) in optB88-vdW and 0.16 (18%) in RPBE. On average rev-vdW-DF2 put the 7 from the gas 0.56 eV (77%) too low, the 5 splittings on the surface 0.29 eV (31%) too low and the 3 recombinations 0.28 eV (22%) too high. In rev-vdW-DF2, 29 differences between them of over 0.2 eV (0.87 on average) were 58% off, and 86% had the right sign. So rev-vdW-DF2 missed our pass mark (0.2 eV and 25%, with differences under 50% off and 85% right in sign). RPBE met it. Trends between faces are barely tested. No measured case had a halogen, a precursor or a large ligand, or was on Mo or a silicide.", "Against 9 binding energies of H, O and small molecules on Ru, Rh and Ir, derived from measurements, the mean absolute error was 0.33 eV (29% of the mean size) in rev-vdW-DF2, 0.49 (43%) in r²SCAN+rVV10, 0.33 (29%) in optB88-vdW and 0.29 (25%) in RPBE. In rev-vdW-DF2, all of them were too strong. RPBE's error is mostly that of NH₃ and two alkanes, which it binds too weakly or not at all. In rev-vdW-DF2, 7 differences between them of over 0.2 eV (0.61 on average) were 25% off, and 100% had the right sign. So rev-vdW-DF2 missed our pass mark (0.2 eV and 25%, with differences under 50% off and 85% right in sign). Trends between faces are barely tested. No measured case had a halogen, a precursor or a large ligand, or was on Mo or a compound."], "this_network": {"fragments": 90, "steps": {"with a saddle": 134, "with no saddle on their lowest proposed path": 1, "with an estimated top": 2, "dropped, since a fragment of theirs falls apart by itself": 1}, "layers": 20}, "how_steps_are_given": "Each functional's list is the reaction energy and the barrier (electronic, in eV), and log10 of the rate constant per second at 200, 300 and 400 °C. All are for the bare face, and count from reactants that lie apart, so crowding changes them. A rate is the constant times each reactant's coverage, and a landing's is for one site at its dose's pressure. The bonds and the prefactor are rev-vdW-DF2's, and the prefactor goes with the electronic barrier at 300 °C. The lists of fastest steps rank only scissions, chosen transfers and desorption, and not additions or most other reverse steps, which may be faster.", "cycle": {"simulation": "rev-vdW-DF2's at 275 °C", "outcome": "self-limited growth, off the film's composition, with solid C favoured", "its last cycle's balance for each Ni atom, to two figures, without traces but with side reactions, which an endless supply of gas can make huge": "Ni(dmap)2(g) → 0.99 Ni(s) + 0.89 Hdmap(g) + 1.1 CH3N(CH3)CH2C(CH3)O(g) + 0.12 H2(g)", "route": "One closed route along that cycle's net flows, for one unit of Ni. Others run beside it, so its net reaction needn't be the balance. On balance this route takes up no Al(CH3CH(CH2)CH3)3.", "net": {"reaction": "Ni(dmap)2(g) → Ni(s) + Hdmap(g) + CH3N(CH3)CH2C(CH3)O(g)", "electronic energy, and free energy at 200, 300 and 400 °C with each gas at 1 bar, in eV": {"rev-vdW-DF2": [0.12, -1.15, -1.39, -1.63], "r²SCAN+rVV10": [0.37, -0.9, -1.14, -1.38], "optB88-vdW": [0.27, -0.99, -1.24, -1.48], "RPBE": [-0.57, -1.83, -2.08, -2.32]}, "agreement": "The functionals agree on the sign at 300 °C, where they differ by up to 0.94 eV, or 64% of its mean size.", "by_other_methods": {"about": "Enthalpy at 298 K, partly from measurement. The gases and the solid's free atoms are in each method, in Gaussians, with rev-vdW-DF2's vibrations. The atoms condense by their elements' measured enthalpies of sublimation (CRC Handbook, 2000), and a compound forms from its elements in rev-vdW-DF2. It has no spin–orbit coupling, whose lowering of a heavy atom would put deposition further downhill. No rate or simulation uses it. Against the tabulated enthalpies of 12 reductions of gaseous halides and oxides by H₂, the mean absolute error was 0.46 eV (20% of the mean size) in ωB97M-V, 0.55 (23%) in ωB97M(2) and 0.35 (15%) in CCSD(T). So ωB97M-V missed our pass mark (0.5 eV and 15%). On the 26 reactions by which the slabs' methods were checked, the mean absolute error was 0.72 eV (21% of the mean size) in ωB97M-V, 0.85 (25%) in ωB97M(2) and 0.32 (9.4%) in CCSD(T). On the 3 that burn ligands, the mean absolute error was 1.68 eV (2.7% of the mean size) in ωB97M-V, 1.68 (2.7%) in ωB97M(2) and 0.32 (2.1%) in CCSD(T) (on the 1 that gave a value). No scored case had Rh or Ir. The double hybrid ωB97M(2) can break down on Ni and Co complexes: it gives 4.0 eV for Ni(CO)4 → Ni + 4 CO, over twice CCSD(T)'s 1.9. No scored case had Co.", "enthalpy_at_25_°C_eV": {"CCSD(T)": 0.69, "ωB97M-V": -0.11, "ωB97M(2)": 0.88}}}, "doses": [{"dose": "Ni(dmap)2", "sum": "Ni(dmap)2(g) → Ni(s) + Hdmap(g) + CH3N(CH3)CH2C(CH3)O(g)", "steps": [{"step": "Ni(dmap)2(g) → Ni(dmap)2*", "rev-vdW-DF2": [-2.03, 0.0, 3.7, 3.7, 3.6], "r²SCAN+rVV10": [-2.5, 0.0, 3.7, 3.7, 3.6], "optB88-vdW": [-2.34, 0.0, 3.7, 3.7, 3.6], "RPBE": [-0.29, 0.0, 1.4, 1.1, 0.9]}, {"step": "Ni(dmap)2* + H* → Ni(dmap)* + Hdmap*", "note": "Its top isn't a converged saddle, but is held where a learned potential's was.", "rev-vdW-DF2": [-0.63, 0.47, 9.6, 10.4, 10.9], "r²SCAN+rVV10": [-0.05, 1.07, 3.1, 5.0, 6.4], "optB88-vdW": [-0.51, 0.57, 8.5, 9.4, 10.1], "RPBE": [-0.94, 0.54, 8.9, 9.8, 10.4], "log10_prefactor": 14.5}, {"step": "Ni(dmap)* → Ni* + dmap*", "rev-vdW-DF2": [0.48, 0.83, 4.9, 6.4, 7.4], "r²SCAN+rVV10": [0.64, 0.94, 3.7, 5.4, 6.6], "optB88-vdW": [0.46, 0.81, 5.1, 6.5, 7.5], "RPBE": [0.75, 0.94, 3.7, 5.4, 6.6], "bonds_at_the_saddle": "Ni–N 2.71 Å", "log10_prefactor": 13.7}, {"step": "Hdmap* → Hdmap(g)", "rev-vdW-DF2": [1.1, 1.1, 6.5, 8.4, 9.7], "r²SCAN+rVV10": [1.21, 1.21, 5.3, 7.4, 8.8], "optB88-vdW": [1.22, 1.22, 5.2, 7.3, 8.8], "RPBE": [0.12, 0.12, 13.0, 13.1, 13.1], "log10_prefactor": 18.0}, {"step": "dmap* → CH3N(CH3)CH2C(CH3)O* + H*", "rev-vdW-DF2": [0.56, 1.2, 1.7, 3.6, 5.0], "r²SCAN+rVV10": [0.49, 1.2, 1.7, 3.7, 5.1], "optB88-vdW": [0.65, 1.3, 0.6, 2.8, 4.3], "RPBE": [0.83, 1.3, 0.6, 2.8, 4.3], "bonds_at_the_saddle": "C–H 1.73 Å", "log10_prefactor": 14.2}, {"step": "CH3N(CH3)CH2C(CH3)O* → CH3N(CH3)CH2C(CH3)O(g)", "rev-vdW-DF2": [1.59, 1.59, 4.2, 7.0, 8.9], "r²SCAN+rVV10": [1.77, 1.77, 2.3, 5.4, 7.6], "optB88-vdW": [1.7, 1.7, 3.0, 6.0, 8.1], "RPBE": [-0.18, 0.0, 13.0, 13.1, 13.1], "log10_prefactor": 21.0}, {"step": "Ni* → Ni(s)", "reaction_energy_eV": {"rev-vdW-DF2": -0.96, "r²SCAN+rVV10": -1.2, "optB88-vdW": -0.92, "RPBE": -0.87}}]}]}, "competing_reactions": {"fastest_steps_of_each_reactant_and_ligand": {"Ni(dmap)2*": [{"step": "Ni(dmap)2* + H* → Ni(dmap)* + Hdmap*", "values": "as above"}, {"step": "Ni(dmap)2* → Ni(dmap)* + dmap*", "note": "Its top is the highest of several saddles.", "rev-vdW-DF2": [-1.38, 4.5, 5.8, 6.8], "r²SCAN+rVV10": [-0.97, 1.1, 0.6, 2.6, 4.0], "optB88-vdW": [-1.29, 0.79, 3.9, 5.3, 6.3], "RPBE": [-1.08, 4.0, 5.4, 6.5], "bonds_at_the_saddle": "Ni–O 1.93 Å", "log10_prefactor": 12.3}, {"step": "Ni(dmap)2* → Ni(CH3N(CH3)CH2C(CH3)O)(dmap)* + H*", "rev-vdW-DF2": [-0.59, 1.31, 0.3, 2.4, 4.0], "r²SCAN+rVV10": [-0.41, 1.27, 0.7, 2.8, 4.3], "optB88-vdW": [-0.4, 1.44, -1.0, 1.4, 3.1], "RPBE": [0.15, 1.71, -3.9, -1.0, 1.0], "bonds_at_the_saddle": "C–H 1.67 Å", "log10_prefactor": 14.0}, {"step": "Ni(dmap)2* → Ni(dmap)2(g)", "rev-vdW-DF2": [2.03, 2.03, -3.2, 0.3, 2.8], "r²SCAN+rVV10": [2.5, 2.5, -8.2, -3.8, -0.7], "optB88-vdW": [2.34, 2.34, -6.5, -2.4, 0.5], "RPBE": [0.29, 0.29, 13.0, 13.1, 13.1], "log10_prefactor": 18.2}], "Al(CH3CH(CH2)CH3)3*": [{"step": "Al(CH3CH(CH2)CH3)3* → Al(CH3CH(CH2)CH3)2* + CH3CH(CH2)CH3*", "rev-vdW-DF2": [-0.3, 0.08, 11.7, 11.8, 11.9], "r²SCAN+rVV10": [-0.39, 0.05, 12.0, 12.1, 12.1], "optB88-vdW": [-0.25, 0.13, 11.2, 11.4, 11.5], "RPBE": [-0.35, 0.24, 10.0, 10.4, 10.7], "bonds_at_the_saddle": "Al–C 2.82 Å", "log10_prefactor": 12.5}, {"step": "Al(CH3CH(CH2)CH3)3* → Al(CH3CH(CH2)CH3)3(g)", "rev-vdW-DF2": [1.25, 1.25, 5.8, 8.0, 9.6], "r²SCAN+rVV10": [1.38, 1.38, 4.4, 6.9, 8.6], "optB88-vdW": [1.36, 1.36, 4.6, 7.0, 8.7], "RPBE": [-0.62, 0.0, 13.0, 13.1, 13.1], "log10_prefactor": 19.0}], "dmap*": [{"step": "dmap* → CH3N(CH3)CH2C(CH3)O* + H*", "values": "as above"}], "CH3CH(CH2)CH3*": [{"step": "CH3CH(CH2)CH3* → CH3C(CH2)CH3* + H*", "rev-vdW-DF2": [-0.07, 0.66, 7.2, 8.3, 9.0], "r²SCAN+rVV10": [-0.09, 6.5, 7.6, 8.5], "optB88-vdW": [-0.07, 0.66, 7.2, 8.2, 8.9], "RPBE": [-0.14, 0.74, 6.3, 7.5, 8.3], "bonds_at_the_saddle": "C–H 1.66 Å", "log10_prefactor": 14.0}, {"step": "CH3CH(CH2)CH3* → CH3CH(CH)CH3* + H*", "rev-vdW-DF2": [0.29, 0.74, 6.2, 7.4, 8.2], "r²SCAN+rVV10": [0.16, 0.68, 6.9, 8.0, 8.7], "optB88-vdW": [0.38, 0.83, 5.2, 6.6, 7.5], "RPBE": [0.46, 0.9, 4.5, 6.0, 7.0], "bonds_at_the_saddle": "C–H 1.82 Å", "log10_prefactor": 13.9}]}, "the_precursor_alone": {"about": "One dose and purge of the precursor on the clean face at 400 °C, in rev-vdW-DF2's simulation.", "gases_given_off_less_taken_up_per_nm2": {"CH3N(CH3)CH2C(CH3)O(g)": 17000, "Ni(dmap)2(g)": -16000, "Hdmap(g)": 15000, "H2(g)": 1200, "CH3NCH2(g)": 7.0, "CH3CCH(g)": 6.4, "C2H2(g)": 1.8}, "left_on_each_nm2": {"O*": 7.7, "C2*": 0.39}, "one_of_its_routes": "Ni(dmap)2(g) → Ni(s) + Hdmap(g) + CH3N(CH3)CH2C(CH3)O(g)", "steps": [{"step": "Ni(dmap)2(g) → Ni(dmap)2*", "values": "as above"}, {"step": "Ni(dmap)2* + H* → Ni(dmap)* + Hdmap*", "values": "as above"}, {"step": "Ni(dmap)* → Ni* + dmap*", "values": "as above"}, {"step": "Hdmap* → Hdmap(g)", "values": "as above"}, {"step": "dmap* → CH3N(CH3)CH2C(CH3)O* + H*", "values": "as above"}, {"step": "CH3N(CH3)CH2C(CH3)O* → CH3N(CH3)CH2C(CH3)O(g)", "values": "as above"}, {"step": "Ni* → Ni(s)", "values": "as above"}]}, "by_thermodynamics": {"about": "Each reactant's most favourable overall reaction by itself or with the film, whatever its rate, among the calculated solids and this network's gases, by rev-vdW-DF2's free energy at 300 °C.", "Ni(dmap)2": {"reaction": "59/6 NiAl(s) + Ni(dmap)2(g) → 13/6 Ni5Al3(s) + 2/3 Al2O3(s) + 2 AlN(s) + 4 C(s) + 6 CH4(g)", "electronic energy, and free energy at 200, 300 and 400 °C with each gas at 1 bar, in eV": {"rev-vdW-DF2": [-13.18, -16.65, -17.25, -17.84], "r²SCAN+rVV10": [-13.57, -17.03, -17.64, -18.23], "optB88-vdW": [-14.14, -17.61, -18.21, -18.8], "RPBE": [-12.12, -15.58, -16.19, -16.78]}, "agreement": "The functionals agree on the sign at 300 °C, where they differ by up to 2.02 eV, or 12% of its mean size."}, "Al(CH3CH(CH2)CH3)3": {"reaction": "2 NiAl(s) + Al(CH3CH(CH2)CH3)3(g) → Ni2Al3(s) + 21/4 C(s) + 27/4 CH4(g)", "electronic energy, and free energy at 200, 300 and 400 °C with each gas at 1 bar, in eV": {"rev-vdW-DF2": [-3.13, -6.94, -7.64, -8.32], "r²SCAN+rVV10": [-3.15, -6.96, -7.66, -8.35], "optB88-vdW": [-3.13, -6.94, -7.64, -8.32], "RPBE": [-3.36, -7.17, -7.88, -8.56]}, "agreement": "The functionals agree on the sign at 300 °C, where they differ by up to 0.24 eV, or 3% of its mean size."}}, "decomposition_in_the_gas": {"method": "Single points in Gaussian bases in our DFT code, on PBE0-D3(BJ) structures, for the single steps that a search with the learned potential OrbMol-v2 found likeliest. Saddles have transition-state theory's rates, and bonds that break without one a ceiling, from rejoining at every collision. The rates are for 10 Pa of the vapour in 100 Pa of N2, and are forward ones alone, so less is lost where the products rejoin. Surfaces, chains and routes of several steps aren't counted, and can be far faster. Against 5 measured rates of silanes' and aluminium alkyls' eliminations at high pressure, the rates were off by a mean factor of 18.1 in ωB97M-V, 19.8 in PBE0-D3(BJ) and 86.0 in r²SCAN-D4. As free-energy barriers, in ωB97M-V, 8 differences between them of over 0.2 eV (0.68 on average) were 29% off, and 100% had the right sign. So ωB97M-V missed our pass mark (tenfold, with differences under 50% off and 85% right in sign). No transition metal's rate was checked, nor the slowing at low pressure. These rates aren't in the simulation.", "Ni(dmap)2": {"fastest_at_400_°C": "Ni(dmap)2 → NiH(dmap) + CH3N(CH3)CH2C(CH3)O", "doubts": ["Some of these results are doubtful; see the notes after them."], "log10 of the calculated channels' forward rate per second at 200, 300 and 400 °C": {"ωB97M-V": [-4.7, -1.4, 0.9], "PBE0-D3(BJ)": [-3.3, -0.3, 1.9], "r²SCAN-D4": [-3.3, 0.2, 2.5], "ωB97M(2)": [-8.7, -3.2, 0.1], "CCSD(T)": [-6.8, -1.6, 0.8]}, "notes_on_the_results": {"doubts": ["The total lacks Ni(dmap)2 → Ni(dmap)(CH3) + CH3N(CH3)CH2CHO, which has no rate but may be faster.", "The fastest channel, Ni(dmap)2 → NiH(dmap) + CH3N(CH3)CH2C(CH3)O, needs a change of spin, so its real rate may be lower by many powers of ten.", "ωB97M-V's energy of Ni(dmap)2 → NiH(dmap) + CH3N(CH3)CH2C(CH3)O is 44 kJ/mol below CCSD(T)'s 293 (both electronic), so the main value is unsure.", "The energy of Ni(dmap)2 → NiH(dmap) + CH3N(CH3)CH2C(CH3)O by ωB97M(2) lies 49 kJ/mol outside the other functionals' 243 to 262 (all electronic). Either side may be wrong."]}}, "Al(CH3CH(CH2)CH3)3": {"fastest_at_400_°C": "Al(CH3CH(CH2)CH3)3 → AlH(CH3CH(CH2)CH3)2 + CH3C(CH2)CH3", "doubts": ["Some of these results are doubtful; see the notes after them."], "log10 of the calculated channels' forward rate per second at 200, 300 and 400 °C": {"ωB97M-V": [1.4, 3.6, 5.1], "PBE0-D3(BJ)": [2.2, 4.3, 5.7], "r²SCAN-D4": [3.6, 5.4, 6.4], "ωB97M(2)": [1.1, 3.3, 4.9], "CCSD(T)": [1.1, 3.3, 4.9]}, "notes_on_the_results": {"doubts": ["This molecule is one of the check's. At 140 °C and high pressure, ωB97M-V's rate for single molecules is 280 times too fast."]}}}}, "simulated_growth": {"about": "Simulated every 25 °C. Growth is the metal's atoms a nm² in the last cycle, and counts from 0.15. It's unlimited, as in chemical vapour deposition, if it's over 30 or if a dose of the precursor by itself still deposits over a quarter as much after 200 to 1,900 s of it, on the shared steps, which lack any traps or routes that this cycle's add. That deposit may then still be changing, by tenfold or more. What one reactant deposits otherwise is named at about that share, and etching is a net loss of the metal. Such rates assume an endless supply of gas. Self-limited growth needn't be saturated, since the cycle may clear the residues that stop a reactant by itself. A window is where growth is self-limited, the metal's share of the deposit is within 9 at.% of the film's, the precursor doesn't go on depositing with its residues, and no foreign solid is named. One is named only if it's favoured at the end of every dose (in unlimited growth, of the precursor's), among the elements and the incomplete set of compounds, nearly all binary, that were calculated. The face also has to hold over one atom a nm² of each of its foreign elements, even if only in whole ligands, so a solid may be favoured within a window too. Of several, the one that gains most for each of its atoms is named, though another may be more stable. All four functionals put every checked deposition from a halide, a carbonyl or RuO4 too far uphill, by about half of its enthalpy's mean size, so a lack of growth, or etching, may be false even where they agree.", "doubt": "Any metal from the precursor by itself grows at this compound face's rates, though it would soon cover the face, so such growth may be false. The precursor's carbon has no sink in the model's main runs, so any that stays shuts the face, and limits the growth by assumption. A lack of deposition by the precursor alone, or a window's upper end, is therefore no sign that it's stable. In the other limit, if its carbon can also become graphite with no barrier, which may be too easy, the precursor alone first goes on depositing at 75 °C in rev-vdW-DF2. Only bare C atoms and chains become graphite, so any other fragments can jam the face, and delay that by over 100 K. Only thresholds tell the two apart, so it may still rise in step with the dose. At 75 °C in rev-vdW-DF2; 75 °C in optB88-vdW the cycles don't settle, but swing, and their mean is given. Such swings need the model's uniform layer, and may not be real.", "rev-vdW-DF2": {"°C": [100, 150, 200, 250, 300, 350, 400], "Ni in a cycle": [0, 0, 0], "Al in a cycle": [0, 0, 0, 0.0079], "atoms from Al(CH3CH(CH2)CH3)3 alone, in one dose after a long exposure of the clean face": [0, 0, 0.021, 0.57, 8.9, 72, 280], "earlier_cycles_that_did_grow_where_the_last_doesn't,_if_ten_or_more": {"100 °C": 31, "125 °C": 11}, "where_the_layer_swings_from_cycle_to_cycle_so_that_the_last_ones'_mean_is_given": "75 °C", "C left in broken ligands by its first dose": [0, 5.5, 4.1, 3.5], "at_50_°C_where_the_cycles_give_no_growth": {"most_limiting_step": "dmap* → CH3N(CH3)CH2C(CH3)O* + H*, in the dose and purge of Al(CH3CH(CH2)CH3)3. Its barrier on the bare face is 1.20 eV. Made ten times faster both ways, it raises the growth a few cycles later from 0.057 to 0.28, the most of 15 tried that pile up no residue. Over the last 20 of 200 more cycles the mean growth is 0.28 with that haste, and 0.1 without."}}, "r²SCAN+rVV10": {"°C": [100, 150, 200, 250, 300, 350, 400], "Ni in a cycle": [0, 0, 0, 0, 0, 0, 0], "Al in a cycle": [0, 0, 0, 0.02, 0, 0, 0.012], "Ni from the precursor alone, with no sink for its carbon": [0, 0, 0], "still_changing_in_the_last_cycle": "300, 425 and 475 to 500 °C", "C left in broken ligands by its first dose": [0.0052, 9.4], "at_400_°C_where_the_cycles_give_no_growth": {"most_limiting_step": "None was confirmed. Making Al(CH3CH(CH2)CH3)* → Al* + CH3CH(CH2)CH3* ten times faster both ways raises the growth a few cycles later from 5.3e-05 to 0.0015, the most of 20 tried that pile up no residue, but that gain fades. Over the last 20 of 200 more cycles the mean growth is 5.7e-09 with that haste, and 7.3e-05 without. No other step was followed so long."}}, "optB88-vdW": {"°C": [100, 150, 200, 250, 300, 350, 400], "Al in a cycle": [0, 0, 0, 0.015, 26], "atoms from Al(CH3CH(CH2)CH3)3 alone, in one dose after a long exposure of the clean face": [0, 0, 0.38, 6.2, 63, 380], "earlier_cycles_that_did_grow_where_the_last_doesn't,_if_ten_or_more": {"325 °C": 64, "350 °C": 16}, "where_the_layer_swings_from_cycle_to_cycle_so_that_the_last_ones'_mean_is_given": "75 °C", "C left in broken ligands by its first dose": [0, 0.87, 5.7, 3.6], "at_50_°C_where_the_cycles_give_no_growth": {"left_on_each_nm2": {"dmap*": 4.2}, "most_limiting_step": "dmap* → CH3N(CH3)CH2C(CH3)O* + H*, in the dose and purge of Al(CH3CH(CH2)CH3)3. Its barrier on the bare face is 1.30 eV. Made ten times faster both ways, it raises the growth a few cycles later from 0.0036 to 0.017, the most of 1 tried that pile up no residue. Over the last 20 of 200 more cycles the mean growth is 0.017 with that haste, and 0.0037 without."}}, "RPBE": {"outcomes": {"50 to 650 °C": "no growth of NiAl"}, "°C": [100, 150, 200, 250, 300, 350, 400], "Ni in a cycle": [0, 0, 0, 0, 0, 0, 0], "Al in a cycle": [0, 0, 0, 0, 0, 0, 0], "Ni from the precursor alone, with no sink for its carbon": [0, 0, 0, 0, 0, 0, 0], "Ni from the precursor alone, if its residues can form solids, and its carbon graphite, with no barrier": [0, 0, 0, 0, 0, 0, 0], "C left in broken ligands by its first dose": [0, 0, 0, 0, 0, 0, 0], "at_400_°C_where_the_cycles_give_no_growth": {"left_on_each_nm2": {}, "most_limiting_step": "Ni(dmap)2* → Ni(dmap)* + dmap*, in the dose and purge of Ni(dmap)2. Its barrier on the bare face is 0.78 eV. Made ten times faster both ways, it raises the growth a few cycles later from 4.6e-05 to 0.00046, the most of 8 tried that pile up no residue. Over the last 20 of 200 more cycles the mean growth is 0.00044 with that haste, and 4.6e-05 without."}}, "rev-vdW-DF2, if every adsorbate crowds every other": {"50 to 250 °C": "no growth of NiAl, with solid C favoured", "275 to 300 °C": "unlimited growth, off the film's composition, with solid C favoured", "325 to 375 °C": "self-limited growth, off the film's composition, with solid Al2O3 favoured", "400 °C": "self-limited growth, off the film's composition, with solid Al2O3 favoured; a dose converts or removes nearly all of the main solid within reach, so the amounts may depend on that assumed depth", "500 to 550 °C": "unlimited growth, off the film's composition, with solid Al2O3 favoured; a dose converts or removes nearly all of the main solid within reach, so the amounts may depend on that assumed depth", "575 to 650 °C": "unlimited growth, off the film's composition, with solid Al2O3 favoured"}}, "one_simulated_cycle": {"about": "Only the largest amounts are given.", "doses": [{"dose": "Ni(dmap)2", "gases_given_off_less_taken_up": {"CH3N(CH3)CH2C(CH3)O(g)": 28, "H2(g)": 2.8, "C2H2(g)": 0.019, "CH3C(CH2)CH3(g)": 0.018, "CH3CCH(g)": 0.013}, "left_after_its_purge": {"O*": 6.8, "Al(dmap)*": 2.6, "Ni*": 0.89, "C2*": 0.85}}, {"dose": "Al(CH3CH(CH2)CH3)3", "gases_given_off_less_taken_up": {"Al(CH3CH(CH2)CH3)3(g)": -0.061, "CH3N(CH3)CH2C(CH3)O(g)": 0.012}, "left_after_its_purge": {"O*": 6.8, "Al(dmap)*": 2.5, "Ni*": 0.89, "C2*": 0.86}, "change_in_solids": {"Ni(s)": -0.16, "Ni3Al(s)": 0.052}}]}, "simulated_window_up_to_400_°C": {"rev-vdW-DF2": "none", "r²SCAN+rVV10": "none", "optB88-vdW": "none", "RPBE": "none", "agreement": "No functional has one.", "rev-vdW-DF2, if every adsorbate crowds every other": "none", "self-limited growth, without the window's other conditions": {"rev-vdW-DF2": "275 °C", "r²SCAN+rVV10": "none", "optB88-vdW": "75 to 100 °C", "RPBE": "none"}}}